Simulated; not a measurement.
{"formula": "Nb2MnSi3", "space_group": "P6_3/mmc", "property": "magnetic moments under pressure", "method": {"name": "r²SCAN, from cells of slightly less and more volume with the shape and atoms relaxed, at 0 K", "program": "dft", "known_error": "In our tests of r²SCAN on three strongly magnetic metals, the net moment's fall with pressure was within 12% of the measured one in two of them, but three times too small in YFe₂, and in 29 crystals whose d ln m/d ln V was 1 or more, another meta-GGA found no magnetic order in half, and typically differed by a factor of two in the rest."}, "notes": ["The remaining notes are on the crystal's structure and ground state.", "r²SCAN can give a metal moments that are too large, or that the real one lacks, and can choose the wrong order."], "values": {"log_moment_slope_with_log_volume": 4.59, "hydrostatic_bulk_modulus_GPa": 210}, "structure": {"cell": {"a": 4.943, "c": 7.592}, "sites": [["Nb", "4f", "1/3", "2/3", 0.0686], ["Mn", "2a", 0, 0, 0], ["Si", "6h", 0.8322, 0.6644, 0.25]], "relaxed_in": "r²SCAN", "starting_structure": "a calculated one from the Open Quantum Materials Database"}, "ground_state": {"method": "r²SCAN", "program": "dft", "energy_above_hull_meV_per_atom": 58, "magnetic_order": "ferromagnetic"}, "notes_on_the_results": {"notes": ["With 2% less and more volume (steps of 0.02 in ln V), and the shape and atoms relaxed, in the same magnetic order, the pressure changes by +4.38 and −4.00 GPa, which is a bulk modulus of 210 GPa. Each 1% of volume changes a by 0.35% and c by 0.30%.", "The integral of the spin density's size, which is 0.28 μB per atom, changes by −9.19% when squeezed and by +9.15% when stretched, so d ln m/d ln V is 4.59. The net moment changes by −0.069 and +0.057 μB per formula unit."]}, "run_times": {"this_property": ["r²SCAN relaxation in a fixed cell, 5 runs (12 atoms, 700 k-points, spin-polarised): from 7 s (2 steps) to 17 s (1 step) on 16 vCPUs, summing to 59 s."]}}